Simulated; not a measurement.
{"formula": "BiCuSnTe3", "space_group": "P2_1/m", "property": "band gap", "method": {"name": "HSE06, without phonons or spin–orbit coupling, but for the values that name the coupling", "program": "dft", "known_error": "In our tests HSE06 closed several narrow gaps, of up to 0.3 eV, and an optical one of 0.75 eV. A zero can also be false where the real crystal has a lower symmetry."}, "notes": ["The calculation keeps the crystal's symmetry, so it could miss a gap that needs orbitals or charges to order, or atoms to pair.", "The remaining notes are on the crystal's structure and ground state.", "r²SCAN+rVV10 puts Cu's and Ag's filled d levels too high, so such a compound's gap is typically 0.6 to 1.1 eV too narrow, and can close."], "values": {"band_gap_eV": 0.0, "band_gap_with_spin_orbit_eV": 0.0}, "structure": {"cell": {"a": 9.102, "b": 4.321, "c": 9.613, "beta": 103.94}, "sites": [["Bi", "2e", 0.1595, 0.25, 0.1647], ["Cu", "2e", 0.5697, 0.25, 0.5161], ["Sn", "2e", 0.6647, 0.25, 0.1851], ["Te", "2e", 0.0753, 0.25, 0.815], ["Te", "2e", 0.2757, 0.25, 0.4875], ["Te", "2e", 0.5902, 0.25, 0.8613]], "relaxed_in": "r²SCAN+rVV10", "starting_structure": "a calculated one from the Alexandria database"}, "ground_state": {"method": "r²SCAN+rVV10", "program": "dft", "energy_above_hull_meV_per_atom": 70, "band_gap_eV": 0.0, "band_gap_with_spin_orbit_eV": 0.0, "magnetic_order": "none"}, "notes_on_the_results": {"notes": ["The valence and conduction bands overlap, by at least 0.31 eV.", "When HSE06 is made self-consistent with spin–orbit coupling, any gap is still under 0.05 eV."]}, "run_times": {"this_property": ["HSE06 single point with band energies (12 atoms, 48 k-points, bands at 8 k-points): 44 s on 16 vCPUs (AMD EPYC).", "HSE06 single point (12 atoms, 48 k-points): 17 s on 16 vCPUs (AMD EPYC).", "HSE06+SOC single point with band energies (12 atoms, 48 k-points, bands at 3 k-points): 8.3 min on 16 vCPUs (AMD EPYC).", "Together these used 2.5 vCPU-hours."]}}